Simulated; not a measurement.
{"material": "amorphous AlScO₃ on In₂AsP", "family": "amorphous insulators on silicon, germanium and other cubic channels", "design": {"channel": "In2AsP", "host": "Al", "guest": "Sc", "share": 0.5, "nitrogen": 0}, "what": "one cell of amorphous AlScO₃", "formula": "Al23Sc23O69", "method": "Quenched from the melt with the learned potential PET-MAD, which also gave the vibrations, and relaxed with its cell in r²SCAN (our DFT code). The gap with vibrations is from one snapshot, so its difference from the gap at rest is noisy. A gap is at Γ. It passes over one filled level for every 20 anions, and up to as many empty ones that are spread over fewer than ten atoms. Our DFT code is version 0.2.0, and VASP is version 6.6.1, in our patched build r10. PET-MAD gives forces in two ways, as the gradient of its energy and by a quicker direct prediction, which needn't agree with it. This cell was quenched with the gradient, and the glasses in the method's own check against measurements with the direct forces. The optical permittivity is from r²SCAN in VASP.", "check_against_measurements": {"summary": "This method failed its check, against internal photoemission from one group on 12 channels and photoemission from seven groups on silicon. Between channels, a change in the insulator's conduction edge over the channel's valence edge was 0.68 eV off (root mean square), where 0.5 was allowed and predicting no change gives 0.70. A change of insulator was 0.69 eV off for electrons, against 0.64, and 0.87 for holes, against 0.92. Without silica, both were about twice as far off as predicting no change. Against internal photoemission, the conduction edges of insulators other than silica lay 0.5 eV too low on silicon, on average, and 0.5 eV too high on germanium. Barriers for holes were 0.7 eV too high on average, and Al₂O₃'s and HfO₂'s on silicon 0.9 to 2.3 eV too high. Nine of the alloy channels weren't compared, SiGe among them. The channel's gap, which the barrier for electrons subtracts, is unchecked, as are the density, the permittivity and the bonds.", "properties": {}}, "caveats": ["By our own rule, a cell is partly crystallised if its cations' strongest Bragg peak is over half a perfect crystal's. Glassy ones have 0.15 to 0.4 of it, and some lie between.", "The hybrid's gaps of these glasses can miss those of real films by about 2 eV either way. Silica's is 9.9 eV against a measured 8.9 (Afanas'ev and Stesmans, 2000)."], "quench_ps": 13.8, "partly_crystallised": false, "density_g_cm3": 3.339, "optical_permittivity_zz": 3.483, "gap_ev": {"r2scan": 4.454, "hse06": 5.602, "dielectric_dependent_pbe0": 6.712, "dielectric_dependent_pbe0_with_vibrations": 6.394}, "cations": {"Al": {"anions_around": 4.435, "median_bond_angstrom": 1.791}, "Sc": {"anions_around": 5.826, "median_bond_angstrom": 2.123}}, "largest_force_left_ev_angstrom": 0.047, "structure_from_learned_potential": {"lattice_angstrom": [[11.118, 0.0, 0.0], [0.0, 11.118, 0.0], [0.0, 0.0, 11.118]], "sites_fractional": [["Sc", 0.098, 0.9152, 0.891], ["Al", 0.8371, 0.1754, 0.6153], ["Al", 0.7002, 0.3964, 0.0885], ["Al", 0.4601, 0.2366, 0.2108], ["Sc", 0.339, 0.8097, 0.0175], ["O", 0.3003, 0.6845, 0.1614], ["O", 0.3432, 0.7075, 0.4277], ["O", 0.5321, 0.1987, 0.3801], ["Sc", 0.4378, 0.3585, 0.9429], ["Sc", 0.389, 0.274, 0.4618], ["O", 0.3509, 0.4418, 0.7988], ["O", 0.5262, 0.5523, 0.2894], ["Al", 0.827, 0.1404, 0.1611], ["O", 0.5868, 0.936, 0.1849], ["O", 0.0262, 0.0883, 0.4501], ["O", 0.9791, 0.2332, 0.6487], ["O", 0.7056, 0.9227, 0.4427], ["O", 0.9554, 0.073, 0.2183], ["O", 0.0903, 0.3842, 0.3343], ["Al", 0.6924, 0.5639, 0.3116], ["O", 0.9354, 0.6597, 0.9658], ["Sc", 0.0491, 0.9755, 0.593], ["Al", 0.6311, 0.792, 0.1589], ["Al", 0.0151, 0.9308, 0.1874], ["O", 0.7527, 0.0524, 0.0477], ["O", 0.3976, 0.954, 0.4186], ["Sc", 0.9838, 0.4262, 0.6802], ["O", 0.7375, 0.7855, 0.0376], ["O", 0.7032, 0.5936, 0.81], ["Al", 0.1613, 0.3982, 0.9503], ["O", 0.7778, 0.3928, 0.9396], ["Sc", 0.0804, 0.2599, 0.4758], ["Al", 0.0875, 0.6512, 0.0095], ["O", 0.2392, 0.9885, 0.9919], ["O", 0.4662, 0.2533, 0.6329], ["O", 0.4007, 0.6811, 0.8845], ["O", 0.557, 0.0248, 0.7014], ["Sc", 0.4748, 0.5879, 0.4549], ["O", 0.9137, 0.1812, 0.9207], ["Sc", 0.806, 0.7611, 0.4368], ["O", 0.454, 0.8107, 0.6391], ["Al", 0.3498, 0.8405, 0.5213], ["O", 0.4607, 0.9285, 0.9285], ["Al", 0.781, 0.3954, 0.5149], ["Sc", 0.871, 0.6748, 0.1624], ["O", 0.9745, 0.9112, 0.0318], ["O", 0.207, 0.2424, 0.9182], ["O", 0.7508, 0.5279, 0.1602], ["O", 0.3639, 0.3425, 0.2772], ["Sc", 0.1928, 0.3399, 0.1981], ["Al", 0.4555, 0.4073, 0.682], ["O", 0.4158, 0.2025, 0.0421], ["O", 0.9691, 0.6009, 0.6772], ["O", 0.1232, 0.5991, 0.4469], ["O", 0.7612, 0.2378, 0.4936], ["O", 0.9344, 0.4146, 0.4932], ["Al", 0.6756, 0.2591, 0.3441], ["Sc", 0.8704, 0.0084, 0.3844], ["O", 0.2328, 0.6218, 0.668], ["O", 0.862, 0.0229, 0.5927], ["O", 0.5129, 0.7156, 0.089], ["O", 0.7372, 0.1731, 0.7345], ["O", 0.6084, 0.2941, 0.1835], ["O", 0.802, 0.9626, 0.8448], ["O", 0.973, 0.8301, 0.4958], ["Sc", 0.4262, 0.554, 0.1444], ["O", 0.6169, 0.8029, 0.8001], ["O", 0.3014, 0.4241, 0.0538], ["Al", 0.8196, 0.9139, 0.995], ["Sc", 0.1922, 0.722, 0.293], ["Al", 0.5736, 0.1829, 0.7419], ["O", 0.2441, 0.1811, 0.4365], ["O", 0.8794, 0.5993, 0.3452], ["O", 0.1781, 0.7701, 0.9551], ["O", 0.4254, 0.0791, 0.22], ["O", 0.8323, 0.292, 0.1239], ["O", 0.1452, 0.3872, 0.5991], ["Al", 0.289, 0.5914, 0.8137], ["Sc", 0.266, 0.0461, 0.3109], ["Al", 0.2631, 0.1385, 0.0284], ["Sc", 0.5368, 0.0488, 0.0417], ["O", 0.0585, 0.3789, 0.0718], ["O", 0.2025, 0.1641, 0.1729], ["O", 0.7819, 0.7711, 0.6369], ["Sc", 0.5853, 0.6755, 0.9277], ["O", 0.5263, 0.5378, 0.6345], ["O", 0.901, 0.8508, 0.2668], ["O", 0.5691, 0.3543, 0.7958], ["O", 0.7874, 0.412, 0.6708], ["O", 0.061, 0.655, 0.1706], ["O", 0.201, 0.8704, 0.5666], ["O", 0.1098, 0.039, 0.7572], ["Al", 0.7655, 0.1191, 0.8886], ["Al", 0.4933, 0.8971, 0.7716], ["Al", 0.9229, 0.3324, 0.9912], ["Sc", 0.624, 0.683, 0.6558], ["O", 0.552, 0.4738, 0.0199], ["O", 0.7411, 0.1208, 0.2941], ["O", 0.7091, 0.7218, 0.2705], ["O", 0.3622, 0.448, 0.5169], ["O", 0.6584, 0.6388, 0.4737], ["O", 0.6031, 0.1499, 0.9046], ["O", 0.0176, 0.8198, 0.751], ["Al", 0.7077, 0.4348, 0.8049], ["Al", 0.0024, 0.5084, 0.3849], ["O", 0.0209, 0.3765, 0.8522], ["O", 0.1678, 0.5521, 0.9111], ["Al", 0.2219, 0.5151, 0.5507], ["Sc", 0.8837, 0.7005, 0.7916], ["Sc", 0.0591, 0.1956, 0.8116], ["Sc", 0.0829, 0.727, 0.6026], ["Sc", 0.7279, 0.9388, 0.6747], ["Sc", 0.5604, 0.0063, 0.3505], ["O", 0.697, 0.4162, 0.3839], ["O", 0.1604, 0.9, 0.2516]]}, "structure_after_r2scan": {"lattice_angstrom": [[10.983, 0.082, -0.175], [0.082, 11.358, 0.134], [-0.175, 0.134, 11.001]], "sites_fractional": [["Sc", 0.0971, 0.916, 0.8941], ["Al", 0.8384, 0.175, 0.6166], ["Al", 0.7022, 0.3978, 0.0906], ["Al", 0.4613, 0.2348, 0.2114], ["Sc", 0.3443, 0.806, 0.0151], ["O", 0.3003, 0.6826, 0.1582], ["O", 0.3451, 0.7107, 0.4273], ["O", 0.5337, 0.1983, 0.3811], ["Sc", 0.4411, 0.3569, 0.9426], ["Sc", 0.3886, 0.2766, 0.458], ["O", 0.3478, 0.4407, 0.7976], ["O", 0.5229, 0.5525, 0.2863], ["Al", 0.8267, 0.1373, 0.1648], ["O", 0.5828, 0.9365, 0.1843], ["O", 0.0284, 0.0891, 0.4575], ["O", 0.9791, 0.2376, 0.6487], ["O", 0.7053, 0.9207, 0.4468], ["O", 0.956, 0.064, 0.2238], ["O", 0.0903, 0.3859, 0.3353], ["Al", 0.6914, 0.5637, 0.309], ["O", 0.9349, 0.6672, 0.9654], ["Sc", 0.0524, 0.9728, 0.6017], ["Al", 0.6286, 0.7966, 0.158], ["Al", 0.0132, 0.9253, 0.1888], ["O", 0.7535, 0.0509, 0.0487], ["O", 0.3961, 0.9545, 0.4199], ["Sc", 0.9836, 0.4298, 0.6785], ["O", 0.7364, 0.7888, 0.0399], ["O", 0.7067, 0.5931, 0.81], ["Al", 0.1609, 0.3995, 0.9493], ["O", 0.778, 0.3942, 0.9423], ["Sc", 0.0785, 0.2605, 0.4788], ["Al", 0.0899, 0.6522, 0.0102], ["O", 0.2405, 0.9898, 0.9966], ["O", 0.4657, 0.2571, 0.6334], ["O", 0.402, 0.6743, 0.8878], ["O", 0.5606, 0.0247, 0.6972], ["Sc", 0.4751, 0.5855, 0.4526], ["O", 0.9138, 0.1817, 0.9242], ["Sc", 0.8012, 0.758, 0.4366], ["O", 0.4582, 0.8128, 0.6398], ["Al", 0.3505, 0.8395, 0.5195], ["O", 0.461, 0.9279, 0.9241], ["Al", 0.7798, 0.3963, 0.5136], ["Sc", 0.8707, 0.677, 0.1624], ["O", 0.9747, 0.9108, 0.0316], ["O", 0.2071, 0.2445, 0.9192], ["O", 0.7506, 0.5292, 0.1587], ["O", 0.3662, 0.3407, 0.2758], ["Sc", 0.1919, 0.3372, 0.2009], ["Al", 0.4536, 0.4091, 0.6805], ["O", 0.4168, 0.2013, 0.0417], ["O", 0.9724, 0.603, 0.675], ["O", 0.1234, 0.5986, 0.4449], ["O", 0.7637, 0.2423, 0.4928], ["O", 0.9338, 0.4162, 0.491], ["Al", 0.6774, 0.2586, 0.3439], ["Sc", 0.8769, 0.0001, 0.3909], ["O", 0.2339, 0.6211, 0.6662], ["O", 0.8627, 0.0262, 0.5955], ["O", 0.5132, 0.7175, 0.0874], ["O", 0.738, 0.1791, 0.7339], ["O", 0.6084, 0.2949, 0.1819], ["O", 0.8005, 0.9659, 0.8429], ["O", 0.966, 0.8393, 0.4925], ["Sc", 0.4253, 0.5533, 0.1358], ["O", 0.621, 0.8001, 0.804], ["O", 0.3034, 0.4217, 0.0521], ["Al", 0.8172, 0.914, 0.9946], ["Sc", 0.1956, 0.7207, 0.2915], ["Al", 0.5737, 0.1807, 0.738], ["O", 0.2434, 0.1851, 0.4333], ["O", 0.8772, 0.6003, 0.3468], ["O", 0.1789, 0.7696, 0.9548], ["O", 0.4227, 0.0819, 0.2238], ["O", 0.8352, 0.2874, 0.1287], ["O", 0.1462, 0.3878, 0.6013], ["Al", 0.289, 0.5885, 0.8156], ["Sc", 0.261, 0.0471, 0.3133], ["Al", 0.2628, 0.1375, 0.0303], ["Sc", 0.534, 0.0486, 0.0382], ["O", 0.059, 0.3795, 0.0716], ["O", 0.1999, 0.1653, 0.1722], ["O", 0.7793, 0.7692, 0.6352], ["Sc", 0.5923, 0.672, 0.9313], ["O", 0.5238, 0.5398, 0.6376], ["O", 0.8982, 0.8432, 0.2601], ["O", 0.5696, 0.3575, 0.7975], ["O", 0.787, 0.4165, 0.6699], ["O", 0.062, 0.6515, 0.172], ["O", 0.2017, 0.8677, 0.5666], ["O", 0.1079, 0.0415, 0.762], ["Al", 0.7661, 0.1177, 0.8876], ["Al", 0.4992, 0.899, 0.7706], ["Al", 0.9225, 0.3286, 0.9934], ["Sc", 0.6194, 0.6835, 0.6575], ["O", 0.5532, 0.476, 0.0176], ["O", 0.7409, 0.1192, 0.2975], ["O", 0.7039, 0.7198, 0.2713], ["O", 0.3619, 0.4481, 0.5165], ["O", 0.6572, 0.6353, 0.4752], ["O", 0.6005, 0.1472, 0.9005], ["O", 0.0195, 0.8219, 0.746], ["Al", 0.7072, 0.4374, 0.8032], ["Al", 0.003, 0.5084, 0.3832], ["O", 0.0186, 0.375, 0.8517], ["O", 0.1648, 0.5531, 0.9108], ["Al", 0.2213, 0.5136, 0.5533], ["Sc", 0.8854, 0.7006, 0.7876], ["Sc", 0.0587, 0.1972, 0.8139], ["Sc", 0.0831, 0.7281, 0.5992], ["Sc", 0.728, 0.936, 0.6637], ["Sc", 0.5584, 0.0086, 0.3506], ["O", 0.6933, 0.4163, 0.3797], ["O", 0.161, 0.8964, 0.2554]]}, "run_times": ["r²SCAN and HSE06 on the channel's crystal in our DFT code (8 atoms): 118 s on 16 vCPUs (AMD EPYC).", "melt and quench of the insulator on the channel with PET-MAD, 10 runs (265 atoms): 601 to 2,097 s each on 16 vCPUs (AMD EPYC, Intel Xeon).", "r²SCAN relaxation of the stack in our DFT code, 10 runs (265 atoms): 243 to 558 s each on 16 vCPUs (AMD EPYC, Intel Xeon).", "melt, quench and vibrations of the glass with PET-MAD, on its energy's gradient, 6 runs (115 atoms): 4,262 to 4,514 s each on 4 vCPUs (AMD EPYC).", "r²SCAN relaxation of the glass in our DFT code, 6 runs (115 atoms): 136 to 219 s each on 16 vCPUs (AMD EPYC, Intel Xeon).", "levels of the glass in our DFT code, once with HSE06 and twice with dielectric-dependent PBE0, 6 runs (115 atoms): 196 to 731 s each on 16 vCPUs (AMD EPYC, Intel Xeon)."]}